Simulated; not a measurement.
{"step": "Mo((CH3)3CN)2(N(CH3)2)2* → Mo((CH3)3CN)2(N(CH3)2)* + N(CH3)2*", "covered_by": "CO*, 9 in the cell, or 5.4 a nm²", "face": "Mo(321)", "about": "Part of a network of reactions for the thermal atomic layer deposition of Mo on itself. The slab was cut from the crystal at rev-vdW-DF2's lattice (a = 3.149 Å), and is 8.2 Å thick, with its lowest 45% of atoms held. It has narrow (110) terraces, between close-packed steps. In rev-vdW-DF2's tests of this slab with Cl, CO and an adatom, a finer k-mesh than the energies' moved an energy of adsorption by up to 0.02 eV (0.9%), a wider cell (where the site was the same) by 0.010 eV (0.5%), and more held layers by 0.007 eV (0.4%), where the percentages are of those energies' mean size.", "method": "Plane-wave PAW DFT in our DFT code. rev-vdW-DF2 made the structures and vibrations, from starts that learned potentials proposed, and r²SCAN+rVV10, optB88-vdW and RPBE are single points on those structures. optB88-vdW is close kin to rev-vdW-DF2, so their agreement shows little. RPBE has no dispersion, so it binds large fragments too weakly, to the slab and to each other. A star marks what is adsorbed. Energies are electronic, with no zero-point energy unless they say so. PET-MAD ran with D3 dispersion. The slab is Mo99, with its lowest 45 atoms held, in a cell of 1.67 nm² by 27.5 Å, with a dipole correction. Its k-mesh is 2×2 shifted for structures and 2×2 shifted for energies, which are extrapolated from a Gaussian smearing of 0.2 eV. Each energy had a search for lower electronic states. rev-vdW-DF2's also tested for a magnet, and the other methods have spin only where it found one. In a bond or a structure the slab's atoms are marked (s) and the layer's (l), and z is from the slab's highest atom under the layer alone. Atoms count as bonded within 1.22 times the sum of their covalent radii plus 0.1 Å, and hollows of different stacking aren't told apart. Wavenumbers are with the slab held still, so by the reduced mass the stretch of a bond to one of its atoms is too low, by up to about half where that atom is much the lighter. The layer is held still too, so the stretch of a heavy atom's bond to one of its light atoms can be several times too low. The layer's copies are spectators, and whatever the equation names is added to them. Every structure has that same count, which stay whole on the slab but are arranged anew, and its energy is taken against the layer alone, as its own search arranged it, which needn't be the lowest way. What is added can squeeze the spectators into the rest of a small cell, which can cost more than on a wide face at this coverage. Only a metal atom that is added, bare or in a complex, may bond to spectators, and not if one of its ligands is their like. Any other bond to one counts as another species, and so as another step. Whether such a layer would form, or last at a process's temperature, isn't tested here. Each reactant and product is at its lowest found, in a cell of its own with the whole layer. But Mo((CH3)3CN)2(N(CH3)2)2* was sought by landing the free molecule, so a lower form may lie behind a barrier. A path may pass through such a form, and the values still count from the given one.", "the_layer_alone_in_rev-vdW-DF2": {"copies_by_their_bonds": {"C to 4 Mo; O to 1 Mo": 4, "C to 3 Mo; O to 2 Mo": 4, "C to 4 Mo; O to 2 Mo": 1}}, "search": "The learned potential PET-MAD began 18 scans and 40 guesses with the bonds half made, tried tops in 80 further arrangements of the spectators, and refined the lowest. Another search began from a low pose of Mo((CH3)3CN)2(N(CH3)2)2* that DFT had relaxed, and DFT also tried pulling that apart. DFT tried only the lowest few paths, and a lower one may exist. Moves between sites, of the spectators too, are taken to be faster than the step.", "known_errors": ["Against 15 barriers of small molecules on Ru, Rh, Ir and NiAl, derived from measurements (three are those of functionals that match molecular beams, one of them RPBE), the mean absolute error was 0.41 eV (46% of the mean size) in rev-vdW-DF2, 0.50 (55%) in r²SCAN+rVV10, 0.35 (39%) in optB88-vdW and 0.16 (18%) in RPBE. On average rev-vdW-DF2 put the 7 from the gas 0.56 eV (77%) too low, the 5 splittings on the surface 0.29 eV (31%) too low and the 3 recombinations 0.28 eV (22%) too high. In rev-vdW-DF2, 29 differences between them of over 0.2 eV (0.87 on average) were 58% off, and 86% had the right sign. So rev-vdW-DF2 missed our pass mark (0.2 eV and 25%, with differences under 50% off and 85% right in sign). RPBE met it. Trends between faces are barely tested. No measured case had a halogen, a precursor or a large ligand, or was on Mo or a silicide.", "In all 26 whole reactions that were checked against tabulated enthalpies (of metal halides, carbonyls and RuO₄), all four methods put the way from the gaseous precursor to the film too far uphill, by a mean 1.6 to 1.9 eV a molecule (47% to 57% of the mean size). Their spread doesn't show this error, and how it's shared among the steps is unknown.", "That check is of clean faces. Among spectators only two values were checked, water's binding among O on Ru and CO's barrier to burning among O on Rh (with 0.44 of a layer, against the measured 0.5), and the mean absolute error was 0.18 eV (20% of the mean size) in rev-vdW-DF2, 0.33 (37%) in r²SCAN+rVV10, 0.18 (21%) in optB88-vdW and 0.27 (30%) in RPBE. These are too few for a pass.", "A lower arrangement may exist. A fragment that is no step's reactant has seldom had such a start.", "Of 161 random states and tops on covered faces, a search twice as long from another seed found one lower by over 0.1 eV for 29 (18%), by 1.12 eV at most, and only a higher one for 25. It found one for 1 of the 2 that had none.", "In 14 random cases with no spin in the narrower cells, VASP's r²SCAN+rVV10 gave the saddles' heights over their two ends within 0.008 eV of this program's on average (1.0% of their mean size), and 0.04 eV at worst."], "outcome": "The top is a saddle that was converged on DFT's forces, with a negative curvature along its mode. DFT relaxations from its two sides gave the structures before and after it. Those could stop at 0.05 eV/Å, so either may be a shelf and no true minimum.", "top_above_the_reactants_eV": {"covered": {"rev-vdW-DF2": 0.56, "r²SCAN+rVV10": 0.61, "optB88-vdW": 0.67, "RPBE": 0.96, "range": "0.40 eV, 57% of their mean size (0.11 eV without RPBE)"}}, "top_above_the_free_molecule_eV": {"covered": {"rev-vdW-DF2": -2.73, "r²SCAN+rVV10": -3.16, "optB88-vdW": -2.85, "RPBE": 2.44, "range": "5.60 eV, 200% of their mean size (0.43 eV without RPBE)", "signs": "differ, but only by RPBE's"}}, "entrance": "PET-MAD pressed the molecule through the layer onto the slab and lifted it off in several ways, and DFT relaxed only the highest point of the lowest one or two, with the height of its centre held and springs that keep its bonds from stretching far, which can raise it. A point whose layer then moved by over 0.8 Å is passed over, so the easiest way in may be lower. It lay 3.2 Å from the slab, and at -0.66 eV against the free molecule in rev-vdW-DF2. So no clear barrier over the gas was seen, but the potential may hide one further in.", "rates": {"about": "By transition-state theory, at kT/h over the highest in free energy of the top and the two sides, with no tunnelling, diffusion or count of equivalent paths. Where two fragments meet, a constant is per site, and is to be multiplied by both coverages. The adsorbate's atoms vibrate harmonically on a rigid slab, with imaginary modes and those under 50 cm⁻¹ raised to that, which understates the entropy of what is loosely bound. They leave out the layer's own vibrations and the entropy of its arrangements. The products apart have no energy here, so no rise to them is counted.", "°C": [200, 300, 400], "forward": {"rev-vdW-DF2_zero_point_change_to_the_top_eV": -0.04, "rev-vdW-DF2_prefactor_over_the_top_at_300_°C_per_s": "3.1e+11", "log10_rate_constant_per_s": {"rev-vdW-DF2": [6.0, 7.0, 7.6], "r²SCAN+rVV10": [5.5, 6.5, 7.3], "optB88-vdW": [4.9, 6.0, 6.8], "RPBE": [1.8, 3.5, 4.6], "range": [4.2, 3.5, 3.0], "range_without_RPBE": [1.1, 1.0, 0.8]}}, "from_the_gas": {"about": "Of an ideal gas that is trapped at every collision, and then either leaves or takes this step, on 15 sites a nm². It assumes a free way to where the path begins, which may be a ready hole in the layer, so the real chance may be orders of magnitude lower.", "collisions_per_site_and_s_at_10_Pa": [4500.0, 4100.0, 3700.0], "log10_chance_per_collision_if_the_way_in_is_free": {"rev-vdW-DF2": [0.0, 0.0, 0.0], "r²SCAN+rVV10": [0.0, 0.0, 0.0], "optB88-vdW": [0.0, 0.0, 0.0], "RPBE": [-39.4, -34.8, -31.5], "range": [39.4, 34.8, 31.5], "range_without_RPBE": [0.0, 0.0, 0.0]}}}, "in_rev-vdW-DF2": {"apart": {"Mo((CH3)3CN)2(N(CH3)2)2*": "Mo to 3 Mo; N to 2 Mo (×2); N to 1 Mo"}, "along_the_path": {"before": {"eV_against_the_top_on_the_structures_mesh": -0.01, "parting_Mo1–N43_Å": 2.46, "bonded": "Mo to 6 Mo; N to 2 Mo (×2); N to 1 Mo (×2); C to 1 Mo; H to 1 Mo"}, "top": {"eV_against_the_top_on_the_structures_mesh": 0.0, "parting_Mo1–N43_Å": 2.73, "bonded": "Mo to 6 Mo; N to 2 Mo (×2); N to 1 Mo (×2); C to 1 Mo; H to 1 Mo"}, "after": {"eV_against_the_top_on_the_structures_mesh": -0.47, "parting_Mo1–N43_Å": 4.01, "bonded": "Mo to 5 Mo; N to 2 Mo (×3); N to 1 Mo; C to 1 Mo (×2); H to 1 Mo (×2)"}}, "at_the_top": {"bonds_to_the_slab_Å": {"Mo1–Mo(s)": [2.56, 2.83, 2.84, 3.02, 3.34, 3.37], "N15–Mo(s)": [2.0, 2.18], "N29–Mo(s)": [2.08, 2.12], "N34–Mo(s)": [2.26], "C35–Mo(s)": [2.52], "H37–Mo(s)": [2.12], "N43–Mo(s)": [2.12]}, "own_bonds_Å": {"C2–C6": 1.53, "C6–C7": 1.55, "C6–C11": 1.55, "Mo1–N15": 2.3, "C6–N15": 1.54, "C16–C20": 1.53, "C20–C21": 1.53, "C20–C25": 1.53, "Mo1–N29": 2.26, "C20–N29": 1.52, "Mo1–N34": 2.1, "C30–N34": 1.48, "N34–C35": 1.46, "C39–N43": 1.47, "N43–C44": 1.46}, "bader_charge_e": -1.62, "bader_charges_e": {"Mo1": 0.98, "C2": 0.03, "C6": 0.29, "C7": -0.03, "C11": 0.0, "N15": -1.18, "C16": 0.01, "C20": 0.3, "C21": 0.01, "C25": 0.02, "N29": -1.15, "C30": 0.3, "N34": -1.08, "C35": 0.21, "C39": 0.3, "N43": -1.08, "C44": 0.32}, "work_function_eV": {"the_layer_alone": 5.38, "with_it": 4.18}, "wavenumbers_cm-1": "41i 78 92 98 113 116 125 137 142 154 163 173 182 184 196 210 217 221 223 238 251 260 264 267 271 278 292 302 318 333 343 357 362 377 383 396 409 423 439 446 448 469 470 489 516 528 557 576 586 728 752 799 837 882 889 892 901 902 908 923 942 988 992 998 999 1005 1006 1021 1048 1069 1095 1105 1117 1119 1135 1164 1168 1180 1189 1192 1202 1306 1325 1340 1345 1348 1359 1368 1372 1373 1379 1381 1393 1395 1407 1410 1415 1416 1419 1421 1430 1436 1440 1440 1442 1448 1452 1458 1461 1468 1478 2507 2617 2813 2859 2871 2878 2906 2921 2933 2938 2942 2945 2948 2955 2957 2968 2984 2988 2995 3001 3007 3009 3031 3055 3059 3062 3072 3083 3085 3125", "to_the_nearest_spectators_Å": ["H23–O(l) 2.33", "H33–C(l) 2.44", "H24–C(l) 2.52"], "structure_Å": "Mo1 0.00 0.00 0.90; C2 -0.12 -2.55 4.01; H3 -0.78 -1.67 4.08; H4 0.90 -2.27 4.28; H5 -0.47 -3.29 4.74; C6 -0.19 -3.20 2.62; C7 -1.60 -3.84 2.54; H8 -1.73 -4.40 1.57; H9 -1.67 -4.65 3.29; H10 -2.43 -3.15 2.69; C11 0.79 -4.39 2.55; H12 1.81 -4.13 2.27; H13 0.83 -4.90 3.53; H14 0.44 -5.13 1.81; N15 0.04 -2.23 1.44; C16 3.11 -1.79 3.01; H17 4.02 -2.03 2.43; H18 3.35 -1.90 4.08; H19 2.35 -2.52 2.74; C20 2.66 -0.35 2.71; C21 3.86 0.54 3.02; H22 4.12 0.42 4.09; H23 3.68 1.60 2.83; H24 4.75 0.24 2.45; C25 1.52 0.12 3.63; H26 0.53 -0.26 3.32; H27 1.48 1.21 3.66; H28 1.68 -0.23 4.66; N29 2.21 -0.25 1.26; C30 -0.52 2.40 2.52; H31 -1.00 1.52 2.96; H32 0.13 2.84 3.28; H33 -1.29 3.15 2.29; N34 0.26 2.04 1.31; C35 1.57 2.69 1.37; H36 2.30 2.12 0.77; H37 1.46 3.79 1.10; H38 1.99 2.76 2.39; C39 -3.33 1.47 2.19; H40 -3.11 2.50 1.90; H41 -3.06 1.36 3.26; H42 -4.43 1.31 2.14; N43 -2.65 0.47 1.34; C44 -2.92 -0.81 2.00; H45 -2.55 -1.62 1.38; H46 -2.42 -0.84 2.99; H47 -4.00 -0.96 2.18; Mo(s) -0.89 -0.81 -1.67; Mo(s) 1.43 0.54 -1.71; Mo(s) -2.83 0.83 -0.73; Mo(s) -0.54 2.21 -0.79; Mo(s) -0.82 -3.05 -0.17; Mo(s) 1.56 -1.79 -0.05; Mo(s) 3.76 -0.27 -0.13; Mo(s) 1.81 3.58 -0.98; O(l) 4.96 2.32 1.03; C(l) -0.58 5.42 1.79; C(l) 6.91 -0.26 1.24"}}, "notes": ["On the clean face's lowest proposed path DFT found no saddle, as it only falls towards the products, so there is no top to compare.", "In RPBE the reactant lies above the free molecule at this structure, so barriers and rates from that state mean little there."], "doubts": ["Some of these results are doubtful; see the notes after them."], "notes_on_the_results": {"doubts": ["In rev-vdW-DF2 3 of 7 starts of Mo((CH3)3CN)2(N(CH3)2)2* on the clean face didn't stay as they were. The lowest of those became Mo((CH3)3CN)2(N(CH3)2)* + N(CH3)2*, 1.67 eV below the given state, which may be short-lived."]}, "run_times": ["a search for a fragment's layers with the learned potential PET-MAD (161 atoms): 7,889 s on 16 vCPUs (Intel Xeon).", "anneals by molecular dynamics, and relaxations with a learned potential, and not DFT (117 atoms): 109 s on one shared H100.", "relaxations with a learned potential, and not DFT (117 atoms): 2 s on one shared H100.", "rev-vdW-DF2 relaxation of a slab in our DFT code, 4 runs (117 atoms): 179 to 1,000 s each on 16 vCPUs (AMD EPYC, Intel Xeon).", "rev-vdW-DF2 single point on a slab in our DFT code, with a search for lower electronic states, 4 runs (117 to 164 atoms): 89 to 2,268 s each on 16 vCPUs (AMD EPYC, Intel Xeon).", "a search for a fragment's poses with the learned potential PET-MAD (146 atoms): 4,624 s on 16 vCPUs (Intel Xeon).", "a search for a step's saddles with the learned potential PET-MAD, 3 runs (146 to 164 atoms): 1,384 to 2,704 s each on 16 vCPUs (AMD EPYC, Intel Xeon).", "a search for a fragment's poses among spectators with the learned potential PET-MAD (164 atoms): 2,871 s on 16 vCPUs (AMD EPYC).", "rev-vdW-DF2 search for a saddle and its ends in our DFT code, with the learned potential PET-MAD choosing the steps, 3 runs (164 atoms): 2,978 to 3,670 s each on 16 vCPUs (AMD EPYC, Intel Xeon).", "r²SCAN+rVV10 single point on a slab in our DFT code, with a search for lower electronic states, 2 runs (117 to 164 atoms): 290 to 393 s each on 16 vCPUs (AMD EPYC).", "optB88-vdW single point on a slab in our DFT code, with a search for lower electronic states, 2 runs (117 to 164 atoms): 94 to 96 s each on 16 vCPUs (AMD EPYC).", "RPBE single point on a slab in our DFT code, with a search for lower electronic states, 2 runs (117 to 164 atoms): 81 to 148 s each on 16 vCPUs (Intel Xeon).", "rev-vdW-DF2 force constants of an adsorbate by finite differences in our DFT code, 8 runs (164 atoms): 1,451 to 4,318 s each on 16 vCPUs (AMD EPYC, Intel Xeon)."]}